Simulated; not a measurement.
{"formula": "C14H26CdN2O12", "space_group": "P-1", "property": "band gap", "method": {"name": "HSE06, without phonons or spin–orbit coupling, but for the values that name the coupling", "program": "dft"}, "notes": ["Coordinates of k are in the reciprocal axes of the conventional cell."], "structure": {"cell": {"a": 6.856, "b": 7.74, "c": 9.915, "alpha": 80.62, "beta": 88.59, "gamma": 70.16}, "sites": [["N", "2i", 0.0588, 0.7924, 0.2007], ["H", "2i", 0.0583, -0.0117, 0.6923], ["H", "2i", 0.1048, 0.1795, 0.4808], ["H", "2i", 0.126, 0.3444, 0.3107], ["H", "2i", 0.1621, 0.5574, 0.1089], ["H", "2i", 0.2603, 0.1033, 0.1694], ["H", "2i", 0.2459, 0.2107, 0.0185], ["H", "2i", 0.3312, 0.7671, 0.8591], ["H", "2i", 0.423, 0.8032, 0.9948], ["H", "2i", 0.3684, 0.3949, 0.8303], ["H", "2i", 0.4062, 0.9072, 0.4015], ["H", "2i", 0.4345, 0.1831, 0.8107], ["H", "2i", 0.4125, 0.3765, 0.602], ["H", "2i", 0.5109, 0.0476, 0.3361], ["Cd", "1a", 0, 0, 0], ["C", "2i", 0.011, 0.5611, 0.4371], ["C", "2i", 0.0151, 0.1378, 0.6863], ["C", "2i", 0.0416, 0.2469, 0.5674], ["C", "2i", 0.0852, 0.4902, 0.3177], ["C", "2i", 0.1068, 0.6094, 0.2031], ["C", "2i", 0.3923, 0.6554, 0.637], ["C", "2i", 0.4499, 0.4988, 0.5582], ["O", "2i", 0.1625, 0.1786, 0.0942], ["O", "2i", 0.3201, 0.8616, 0.9187], ["O", "2i", 0.3451, 0.6171, 0.76], ["O", "2i", 0.3956, 0.8125, 0.5808], ["O", "2i", 0.3886, 0.2671, 0.8782], ["O", "2i", 0.4326, 0.9704, 0.3123]], "relaxed_in": "r²SCAN+rVV10", "starting_structure": "a measured one from the Crystallography Open Database"}, "values": {"band_gap_eV": 4.18, "gap_type": "direct", "valence_top_at": "zone-boundary point k = (0.5, 0, 0)", "conduction_bottom_at": "zone-boundary point k = (0.5, 0, 0)", "least_direct_gap_eV": 4.18, "band_gap_with_spin_orbit_eV": 4.18}, "ground_state": {"method": "r²SCAN+rVV10", "program": "dft", "energy_above_hull_meV_per_atom": 116, "band_gap_eV": 3.13, "magnetic_order": "none"}, "notes_on_the_results": {"notes": ["Spin–orbit coupling doesn't change the gap in r²SCAN on this structure, and so is taken not to change HSE06's.", "The remaining notes are on the crystal's structure and ground state.", "Its volume ends 8% smaller than in the measured structure from which it began. The calculation leaves out thermal and zero-point expansion."], "on_the_method": {"known_error": "In our tests on crystals other than halides to which it gave 4 to 6 eV, HSE06 missed 14 measured band gaps by 0.4 eV on average, nearly always too narrow, and 28 edges of absorption by as much, either way."}}, "run_times": {"this_property": ["HSE06 single point with band energies (55 atoms, 12 k-points, bands at 6 k-points): 30 s on 16 vCPUs (AMD EPYC).", "r²SCAN single point, 2 runs (55 atoms): 9 s (24 k-points) and 29 s (90 k-points) on 16 vCPUs (AMD EPYC).", "r²SCAN single point with band energies, 2 runs (55 atoms, 24 k-points): 20 s (bands at 67 k-points) and 24 s (bands at 107 k-points) on 16 vCPUs (AMD EPYC).", "r²SCAN+SOC single point with band energies (55 atoms, 24 k-points, with a search for the band edges over many further k-points): 31 s on 16 vCPUs (AMD EPYC).", "Together these used 38 vCPU-minutes.", "Of these, the runs added for a study of the band edges with spin–orbit coupling (methods run: r²SCAN, r²SCAN+SOC) used 30 vCPU-minutes.", "A calculation may also rest on runs that weren't added for it."]}}